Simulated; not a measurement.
{"formula": "Co6ZnGa5", "space_group": "Cmmm", "property": "orbital make-up of the electronic states", "method": {"name": "r²SCAN, with Löwdin's projections of the states", "program": "our DFT code", "known_error": "In our tests on 61 crystals, our DFT code and VASP agreed within 0.05 eV on a centre and 1 point on a share nine times in ten, but another choice of orbitals often changes a share by 10 to 60% of itself, and typically moves a centre by 0.1 eV, or by 0.3 for an early metal's d and 0.7 for a metal's p."}, "notes": ["Our DFT code projects the states on free atoms' orbitals, made orthogonal by Löwdin's method, and our own script averages over energy, so counts and shares are approximate.", "A shell's centre is the mean energy of the middle 80% of its filled states, over all its element's atoms, and its marks are the means around their 10% and 90% points. Its count includes its share of the bonds, so a formally empty shell has one too.", "In our tests against measurement (in arXiv:1505.05245 and arXiv:2007.11150), r²SCAN put the d states of Zn and Cd 1.6 to 3.2 eV too high.", "Energies are from the Fermi level, and states are counted down to −12 eV, or −17 for Zn 3d, Ga 4s and Ga 4p. A shell may have gaps between its marks, so its centre is a mean and needn't be a level. Weight in a distant band can pull a mark far out, and the centre too.", "Densities of states are of both spins, and are converged to about 5%, except beside narrow peaks and in dips. Those at the Fermi level are averaged over about 0.1 eV, so beside a steep edge they take in its tail.", "The rest of the states lies in shells that aren't named, such as most elements' outer s, or in no orbital, as between the atoms. Most metals' empty p shells aren't projected on, so their neighbours' counts and shares take in part of that weight.", "The remaining notes are on the crystal's structure and ground state.", "r²SCAN puts the magnetic metals Cr, Fe and Co too low in energy beside many of their compounds, so one that has been made can seem unstable, most of all where that element is among its competing phases.", "r²SCAN can give a metal moments that are too large, or that the real one lacks, and can choose the wrong order."], "structure": {"cell": {"a": 3.984, "b": 11.957, "c": 5.876}, "sites": [["Co", "4k", 0, 0, 0.2551], ["Co", "8n", 0, 0.3317, 0.2506], ["Zn", "2b", 0.5, 0, 0], ["Ga", "2c", 0.5, 0, 0.5], ["Ga", "4i", 0, 0.1636, 0], ["Ga", "4j", 0, 0.1669, 0.5]], "relaxed_in": "r²SCAN", "starting_structure": "a calculated one from the Alexandria database"}, "values": {"filled_shells": {"Co 3d": {"electrons_per_atom": 8.0, "centre_eV": -1.84, "lower_mark_eV": -3.9, "upper_mark_eV": -0.7}, "Zn 3d": {"electrons_per_atom": 9.9, "centre_eV": -7.48, "lower_mark_eV": -7.8, "upper_mark_eV": -6.7}, "Ga 4s": {"electrons_per_atom": 1.1, "centre_eV": -7.73, "lower_mark_eV": -10.8, "upper_mark_eV": -4.2}, "Ga 4p": {"electrons_per_atom": 2.5, "centre_eV": -4.54, "lower_mark_eV": -9.0, "upper_mark_eV": -1.6}}, "states_at_the_fermi_level_per_eV_per_atom": 0.25, "mean_states_per_eV_per_atom_in_ranges_from_the_fermi_level": {"−1.5 to 0 eV": 1.3, "−0.3 to 0 eV": 0.29, "0 to 0.3 eV": 0.24, "0 to 1.5 eV": 0.48}, "shares_at_the_fermi_level_percent": {"Co 3d": 76, "Ga 4p": 15, "Ga 4s": 1, "the rest": 8}, "states_at_the_fermi_level_per_eV_per_atom_of_its_element": {"Co 3d": 0.39, "Zn 3d": 0.014, "Ga 4s": 0.007, "Ga 4p": 0.088}}, "ground_state": {"method": "r²SCAN", "program": "our DFT code", "energy_above_hull_meV_per_atom": 4, "magnetic_order": "antiferromagnetic"}, "notes_on_the_results": {"notes": ["Within 1.5 eV of the Fermi level the density of states, per eV and atom and averaged over about 0.1 eV, is highest (2.31) at −1.20 eV. It stays above half of that from −2.08 to −0.63 eV, which reaches beyond those 1.5 eV. Within 1.5 eV of the Fermi level it is lowest (0.23) at +0.10 eV."]}, "run_times": {"this_property": ["Our DFT code, r²SCAN single point with density of states (24 atoms, 162 k-points, 1,122-point k-mesh for the density of states, spin-polarised): 4.9 min on 16 vCPUs (AMD EPYC)."]}}